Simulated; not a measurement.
{"formula": "Ca6Mg3Al", "space_group": "P2_1/m", "property": "electric field gradients and quadrupole couplings", "method": {"name": "r²SCAN", "program": "dft", "known_error": "In our tests on 74 crystals, 83 quadrupole couplings of various elements lay typically 10% from the measured ones, and within 25% four times in five, though small ones can be far off."}, "notes": ["The gradients are for atoms at rest. Vzz is the tensor's principal value of largest size. A coupling is the size of eQVzz/h, for the isotope's tabulated quadrupole moment Q (Stone, IAEA, INDC(NDS)-0833, 2021). A site's number counts its element's sites in the structure's order."], "values": {"sites": {"Ca1": {"Vzz_1e21_V_per_m2": 0.24, "asymmetry": 0.64, "isotope": "43Ca", "quadrupole_coupling_size_MHz": 0.241, "highest_NQR_line_MHz": 0.049}, "Ca2": {"Vzz_1e21_V_per_m2": -0.76, "asymmetry": 0.41, "isotope": "43Ca", "quadrupole_coupling_size_MHz": 0.75, "highest_NQR_line_MHz": 0.158}, "Ca3": {"Vzz_1e21_V_per_m2": -0.73, "asymmetry": 0.0, "isotope": "43Ca", "quadrupole_coupling_size_MHz": 0.718, "highest_NQR_line_MHz": 0.154}, "Ca4": {"Vzz_1e21_V_per_m2": -1.31, "asymmetry": 0.53, "isotope": "43Ca", "quadrupole_coupling_size_MHz": 1.29, "highest_NQR_line_MHz": 0.268}, "Ca5": {"Vzz_1e21_V_per_m2": -0.49, "asymmetry": 0.46, "isotope": "43Ca", "quadrupole_coupling_size_MHz": 0.483, "highest_NQR_line_MHz": 0.101}, "Ca6": {"Vzz_1e21_V_per_m2": -1.22, "asymmetry": 0.24, "isotope": "43Ca", "quadrupole_coupling_size_MHz": 1.2, "highest_NQR_line_MHz": 0.256}, "Mg1": {"Vzz_1e21_V_per_m2": 0.72, "asymmetry": 0.13, "isotope": "25Mg", "quadrupole_coupling_size_MHz": 3.46, "highest_NQR_line_MHz": 1.04}, "Mg2": {"Vzz_1e21_V_per_m2": 0.25, "asymmetry": 0.58, "isotope": "25Mg", "quadrupole_coupling_size_MHz": 1.19, "highest_NQR_line_MHz": 0.336}, "Mg3": {"Vzz_1e21_V_per_m2": 0.52, "asymmetry": 0.01, "isotope": "25Mg", "quadrupole_coupling_size_MHz": 2.49, "highest_NQR_line_MHz": 0.747}, "Al": {"Vzz_1e21_V_per_m2": -0.54, "asymmetry": 0.68, "Vzz_axis": "along b", "isotope": "27Al", "quadrupole_coupling_size_MHz": 1.92, "highest_NQR_line_MHz": 0.536}}}, "structure": {"cell": {"a": 9.667, "b": 5.668, "c": 12.387, "beta": 108.79}, "sites": [["Ca", "2e", 0.0209, 0.25, 0.4107], ["Ca", "2e", 0.273, 0.25, 0.9997], ["Ca", "2e", 0.3558, 0.25, 0.3199], ["Ca", "2e", 0.4039, 0.25, 0.6282], ["Ca", "2e", 0.6436, 0.25, 0.1757], ["Ca", "2e", 0.8477, 0.25, 0.8349], ["Mg", "2e", 0.1103, 0.25, 0.7194], ["Mg", "2e", 0.7373, 0.25, 0.5309], ["Mg", "2e", 0.9565, 0.25, 0.1209], ["Al", "2e", 0.5568, 0.25, 0.8918]], "relaxed_in": "r²SCAN", "starting_structure": "a calculated one from the Alexandria database"}, "ground_state": {"method": "r²SCAN", "program": "dft", "energy_above_hull_meV_per_atom": 51, "magnetic_order": "none"}, "notes_on_the_results": {"notes": ["By Löwdin's projections, Al's p orbital along the axis of Vzz holds 1.00 electrons, and the two across it 0.98 each on average. These counts move charge from anions to cations, so they compare only between sites with like neighbours, and to about 0.03 electron. In our tests an imbalance of under 0.2 electron followed the gradient poorly.", "At Ca1, Ca2, Ca3, Ca4, Ca5, Ca6, Mg1, Mg2 and Mg3, a coarser mesh of k-points may change the gradient by up to a quarter, or by 0.04 × 10²¹ V/m² where it is small."]}, "run_times": {"this_property": ["r²SCAN single point with electric field gradients, 2 runs (20 atoms): 12 s (144 k-points) and 19 s (288 k-points) on 16 vCPUs (AMD EPYC).", "r²SCAN single point (20 atoms, 144 k-points): 40 s on 16 vCPUs (Intel Xeon).", "Together these used 19 vCPU-minutes."]}}